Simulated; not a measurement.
{"material": "amorphous Y₀.₉Al₀.₁O₁.₅ on InGaAs₂", "family": "amorphous insulators on silicon, germanium and other cubic channels", "design": {"channel": "InGaAs2", "host": "Y", "guest": "Al", "share": 0.1, "nitrogen": 0}, "what": "one cell of amorphous Y₀.₉Al₀.₁O₁.₅", "formula": "Al4Y36O60", "method": "Quenched from the melt with the learned potential PET-MAD, which also gave the vibrations, and relaxed with its cell in r²SCAN (our DFT code). The gap with vibrations is from one snapshot, so its difference from the gap at rest is noisy. A gap is at Γ. It passes over one filled level for every 20 anions, and up to as many empty ones that are spread over fewer than ten atoms. The optical permittivity is from r²SCAN in VASP.", "check_against_measurements": {"summary": "This method failed its check, against internal photoemission from one group on 12 channels and photoemission from seven groups on silicon. Between channels, a change in the insulator's conduction edge over the channel's valence edge was 0.68 eV off (root mean square), where 0.5 was allowed and predicting no change gives 0.70. A change of insulator was 0.69 eV off for electrons, against 0.64, and 0.87 for holes, against 0.92. Without silica, both were about twice as far off as predicting no change. Against internal photoemission, the conduction edges of insulators other than silica lay 0.5 eV too low on silicon, on average, and 0.5 eV too high on germanium. Barriers for holes were 0.7 eV too high on average, and Al₂O₃'s and HfO₂'s on silicon 0.9 to 2.3 eV too high. Nine of the alloy channels weren't compared, SiGe among them. The channel's gap, which the barrier for electrons subtracts, is unchecked, as are the density, the permittivity and the bonds.", "properties": {}}, "caveats": ["By our own rule, a cell is partly crystallised if its cations' strongest Bragg peak is over half a perfect crystal's. Glassy ones have 0.15 to 0.4 of it, and some lie between.", "The hybrid's gaps of these glasses can miss those of real films by about 2 eV either way. Silica's is 9.9 eV against a measured 8.9 (Afanas'ev and Stesmans, 2000)."], "quench_ps": 14.1, "partly_crystallised": false, "density_g_cm3": 4.732, "optical_permittivity_zz": 3.626, "gap_ev": {"r2scan": 4.167, "hse06": 5.147, "dielectric_dependent_pbe0": 6.107, "dielectric_dependent_pbe0_with_vibrations": 5.896}, "cations": {"Al": {"anions_around": 4.25, "median_bond_angstrom": 1.788}, "Y": {"anions_around": 6.028, "median_bond_angstrom": 2.282}}, "largest_force_left_ev_angstrom": 0.047, "structure_from_learned_potential": {"lattice_angstrom": [[11.445, 0.0, 0.0], [0.0, 11.445, 0.0], [0.0, 0.0, 11.445]], "sites_fractional": [["O", 0.4719, 0.9739, 0.2691], ["Y", 0.276, 0.4854, 0.504], ["O", 0.3773, 0.9759, 0.0035], ["O", 0.8824, 0.9773, 0.9918], ["Y", 0.8135, 0.0876, 0.3833], ["Y", 0.6599, 0.2649, 0.6921], ["O", 0.3509, 0.3618, 0.6233], ["Y", 0.2016, 0.9773, 0.6183], ["O", 0.6652, 0.9819, 0.1093], ["O", 0.6429, 0.1645, 0.5222], ["Y", 0.8536, 0.3258, 0.9031], ["O", 0.2776, 0.3271, 0.8783], ["Y", 0.2123, 0.2676, 0.709], ["O", 0.0441, 0.6941, 0.7687], ["O", 0.3176, 0.8399, 0.7178], ["Y", 0.4908, 0.6104, 0.3157], ["Y", 0.695, 0.9784, 0.6295], ["Y", 0.3314, 0.3408, 0.2344], ["O", 0.7795, 0.7068, 0.004], ["Y", 0.586, 0.3386, 0.4038], ["O", 0.4463, 0.2322, 0.0634], ["O", 0.9534, 0.2684, 0.0652], ["Y", 0.9662, 0.1141, 0.7128], ["Al", 0.5548, 0.3135, 0.9831], ["O", 0.3232, 0.6019, 0.6564], ["O", 0.7086, 0.2216, 0.2831], ["O", 0.9633, 0.1977, 0.3066], ["O", 0.6736, 0.2184, 0.0149], ["O", 0.084, 0.8676, 0.5073], ["Y", 0.8467, 0.3497, 0.2188], ["Y", 0.0309, 0.8772, 0.9307], ["O", 0.536, 0.4514, 0.0448], ["Y", 0.1904, 0.664, 0.1539], ["O", 0.3412, 0.7969, 0.1577], ["O", 0.347, 0.5691, 0.9033], ["O", 0.1983, 0.237, 0.116], ["O", 0.043, 0.2558, 0.8201], ["O", 0.3573, 0.5469, 0.1659], ["O", 0.041, 0.9441, 0.7481], ["Y", 0.937, 0.5911, 0.3752], ["Y", 0.4987, 0.0528, 0.4448], ["Y", 0.7124, 0.0514, 0.9281], ["Al", 0.2487, 0.907, 0.0704], ["O", 0.8663, 0.5522, 0.2079], ["O", 0.5838, 0.8925, 0.9042], ["O", 0.2938, 0.0951, 0.7679], ["Y", 0.5698, 0.1348, 0.1776], ["O", 0.6356, 0.7516, 0.2354], ["Y", 0.6801, 0.5691, 0.1207], ["Y", 0.0545, 0.2923, 0.4454], ["O", 0.1978, 0.3708, 0.3614], ["O", 0.1035, 0.6756, 0.3241], ["O", 0.145, 0.0152, 0.0053], ["O", 0.677, 0.94, 0.4222], ["O", 0.1709, 0.9342, 0.2172], ["O", 0.8685, 0.0335, 0.5622], ["O", 0.6186, 0.6905, 0.4728], ["Y", 0.2357, 0.694, 0.8075], ["Y", 0.9365, 0.5895, 0.0338], ["O", 0.5541, 0.3375, 0.8327], ["O", 0.599, 0.412, 0.5797], ["O", 0.1066, 0.517, 0.0879], ["Al", 0.6939, 0.791, 0.3778], ["O", 0.8038, 0.422, 0.7196], ["O", 0.8044, 0.169, 0.7935], ["Y", 0.0281, 0.8546, 0.3267], ["O", 0.6422, 0.4817, 0.2884], ["Y", 0.2951, 0.1518, 0.9695], ["Y", 0.032, 0.1113, 0.1429], ["O", 0.9941, 0.7692, 0.1033], ["Y", 0.816, 0.8553, 0.1365], ["O", 0.7738, 0.8272, 0.7225], ["O", 0.1069, 0.1545, 0.5849], ["O", 0.8911, 0.6253, 0.5716], ["Y", 0.4502, 0.7402, 0.5944], ["O", 0.3702, 0.7122, 0.4224], ["O", 0.9081, 0.9834, 0.2486], ["Y", 0.118, 0.3633, 0.9819], ["O", 0.5964, 0.0856, 0.7652], ["Y", 0.7045, 0.5605, 0.6031], ["O", 0.984, 0.4737, 0.8882], ["O", 0.569, 0.6284, 0.7231], ["O", 0.5152, 0.9203, 0.6105], ["O", 0.5361, 0.677, 0.0216], ["O", 0.4229, 0.4511, 0.3835], ["Y", 0.433, 0.4665, 0.7574], ["Y", 0.3167, 0.8781, 0.3326], ["Y", 0.6623, 0.7342, 0.8582], ["Y", 0.4425, 0.9743, 0.7923], ["O", 0.1992, 0.7859, 0.979], ["Al", 0.4312, 0.5629, 0.0293], ["O", 0.7876, 0.4452, 0.0322], ["O", 0.1087, 0.4182, 0.5963], ["O", 0.4606, 0.2156, 0.3234], ["O", 0.9066, 0.4066, 0.4018], ["Y", 0.9792, 0.5079, 0.7025], ["Y", 0.5149, 0.8578, 0.0964], ["O", 0.8474, 0.7704, 0.3559], ["Y", 0.9508, 0.8061, 0.636], ["O", 0.3219, 0.9993, 0.4766]]}, "structure_after_r2scan": {"lattice_angstrom": [[11.654, 0.001, 0.15], [0.001, 11.378, 0.305], [0.15, 0.305, 11.307]], "sites_fractional": [["O", 0.4693, 0.969, 0.2721], ["Y", 0.2756, 0.4967, 0.4999], ["O", 0.3759, 0.9765, 0.0015], ["O", 0.8684, 0.9645, 0.9674], ["Y", 0.8206, 0.0845, 0.3812], ["Y", 0.6582, 0.2639, 0.6918], ["O", 0.3471, 0.3672, 0.622], ["Y", 0.1974, 0.9768, 0.6186], ["O", 0.6627, 0.984, 0.108], ["O", 0.6413, 0.1615, 0.5229], ["Y", 0.854, 0.3232, 0.9062], ["O", 0.2736, 0.3328, 0.8709], ["Y", 0.208, 0.2674, 0.7048], ["O", 0.0423, 0.691, 0.7664], ["O", 0.3137, 0.84, 0.7207], ["Y", 0.4952, 0.613, 0.3185], ["Y", 0.6912, 0.9753, 0.6268], ["Y", 0.34, 0.3413, 0.2384], ["O", 0.7787, 0.7064, 0.0013], ["Y", 0.5886, 0.3374, 0.406], ["O", 0.4516, 0.2313, 0.0645], ["O", 0.9622, 0.2659, 0.0682], ["Y", 0.9616, 0.1143, 0.7131], ["Al", 0.5572, 0.314, 0.9782], ["O", 0.315, 0.6018, 0.663], ["O", 0.7177, 0.2229, 0.2812], ["O", 0.9724, 0.1962, 0.3148], ["O", 0.6768, 0.2224, 0.0079], ["O", 0.0854, 0.8695, 0.4996], ["Y", 0.8576, 0.3496, 0.219], ["Y", 0.0344, 0.8883, 0.9359], ["O", 0.5426, 0.4534, 0.0322], ["Y", 0.1975, 0.653, 0.1554], ["O", 0.3374, 0.7956, 0.1638], ["O", 0.3452, 0.5727, 0.9122], ["O", 0.2066, 0.2396, 0.118], ["O", 0.0376, 0.2589, 0.8135], ["O", 0.3608, 0.5397, 0.1683], ["O", 0.0397, 0.9429, 0.7453], ["Y", 0.9327, 0.5894, 0.3754], ["Y", 0.498, 0.0472, 0.4442], ["Y", 0.7056, 0.0499, 0.9226], ["Al", 0.2491, 0.9067, 0.0712], ["O", 0.8673, 0.554, 0.2066], ["O", 0.5802, 0.8905, 0.9051], ["O", 0.2941, 0.097, 0.7661], ["Y", 0.5804, 0.1379, 0.1793], ["O", 0.6393, 0.7556, 0.2349], ["Y", 0.6842, 0.5657, 0.1193], ["Y", 0.0599, 0.2975, 0.4453], ["O", 0.2031, 0.378, 0.3585], ["O", 0.1019, 0.6701, 0.3233], ["O", 0.1479, 0.0219, 0.0051], ["O", 0.6791, 0.9414, 0.4192], ["O", 0.1723, 0.9396, 0.2185], ["O", 0.8684, 0.0265, 0.5661], ["O", 0.6129, 0.692, 0.4743], ["Y", 0.2282, 0.6917, 0.8124], ["Y", 0.9385, 0.5953, 0.0283], ["O", 0.5417, 0.3287, 0.8266], ["O", 0.6119, 0.4156, 0.574], ["O", 0.106, 0.5197, 0.0802], ["Al", 0.6927, 0.7924, 0.3769], ["O", 0.8014, 0.4289, 0.7299], ["O", 0.802, 0.1735, 0.7902], ["Y", 0.0256, 0.8499, 0.318], ["O", 0.6406, 0.4863, 0.2905], ["Y", 0.3032, 0.1579, 0.9701], ["Y", 0.0513, 0.1165, 0.1568], ["O", 0.989, 0.7749, 0.1051], ["Y", 0.813, 0.8549, 0.1327], ["O", 0.7657, 0.813, 0.7131], ["O", 0.1066, 0.1549, 0.5852], ["O", 0.8903, 0.6278, 0.5704], ["Y", 0.4468, 0.737, 0.6001], ["O", 0.3669, 0.7026, 0.4278], ["O", 0.9111, 0.9866, 0.2387], ["Y", 0.1159, 0.3652, 0.9807], ["O", 0.5946, 0.0826, 0.7618], ["Y", 0.7034, 0.5666, 0.6134], ["O", 0.9835, 0.4732, 0.889], ["O", 0.5601, 0.6269, 0.7303], ["O", 0.5146, 0.9165, 0.6132], ["O", 0.5353, 0.6788, 0.0343], ["O", 0.426, 0.4487, 0.386], ["Y", 0.4167, 0.4609, 0.7657], ["Y", 0.3097, 0.8743, 0.3388], ["Y", 0.6559, 0.7319, 0.8607], ["Y", 0.438, 0.9726, 0.7917], ["O", 0.1979, 0.7872, 0.9843], ["Al", 0.4361, 0.5632, 0.0308], ["O", 0.7952, 0.4416, 0.0389], ["O", 0.1087, 0.4227, 0.5902], ["O", 0.4689, 0.214, 0.3243], ["O", 0.909, 0.4032, 0.4039], ["Y", 0.979, 0.5075, 0.7007], ["Y", 0.5129, 0.8607, 0.1013], ["O", 0.8439, 0.7711, 0.3527], ["Y", 0.9476, 0.8091, 0.6352], ["O", 0.3236, 0.9939, 0.4783]]}, "run_times": ["r²SCAN and HSE06 on the channel's crystal in our DFT code (8 atoms): 279 s on 16 vCPUs (AMD EPYC).", "melt, quench and vibrations of the glass with PET-MAD, 6 runs (100 atoms): 1,407 to 1,757 s each on 4 vCPUs (AMD EPYC).", "r²SCAN relaxation of the glass in our DFT code, 6 runs (100 atoms): 154 to 314 s each on 16 vCPUs (AMD EPYC).", "levels of the glass in our DFT code, once with HSE06 and twice with dielectric-dependent PBE0, 6 runs (100 atoms): 286 to 358 s each on 16 vCPUs (AMD EPYC, Intel Xeon).", "melt and quench of the insulator on the channel with PET-MAD, 10 runs (240 atoms): 413 to 1,044 s each on 16 vCPUs (Intel Xeon).", "r²SCAN relaxation of the stack in our DFT code, 10 runs (240 atoms): 258 to 469 s each on 16 vCPUs (AMD EPYC, Intel Xeon)."]}